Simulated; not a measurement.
{"formula": "Ba4Sb2O9", "space_group": "P6_3/mmc", "property": "effective masses", "method": {"name": "r²SCAN without spin–orbit coupling or phonons, as the bare bands' conductivity masses, averaged over each edge's carriers at 300 K", "program": "The DFT code and BoltzTraP2 26.3.1", "known_error": "We have no test on bands as narrow as its holes', whose masses depend strongly on the functional, and whose real carriers often hop as small polarons, while in our tests the electrons' masses of 12 semiconductors were 8% off HSE06's."}, "notes": ["A carrier's mass is the harmonic mean over directions.", "The distance to the next band is the least at one k-point, among the states within 0.1 eV of the edge.", "Values are capped at 50 mₑ. A heavier mass is only rough, and the interpolation's noise can make it far too light.", "The remaining notes are on the crystal's structure and ground state.", "A real form can lie above another if it is made at high pressure or temperature. DFT can also misrank two forms, as r²SCAN puts rutile above anatase, and hcp Co above bcc.", "The gap in r²SCAN is typically 20 to 30% too narrow, by our tests."], "values": {"electron_mass_mₑ": 0.43, "electron_masses_by_direction_mₑ": {"in the ab plane": 0.49, "along c": 0.34}, "electron_density_of_states_mass_mₑ": 0.43, "effective_density_of_conduction_states_at_300_K_per_cm3": 7e+18, "conduction_bottom_at": "Γ", "distance_to_the_next_conduction_band_eV": 0.64, "hole_mass_mₑ": 5.9, "hole_masses_by_direction_mₑ": {"in the ab plane": 4.1, "along c": "over 50"}, "hole_density_of_states_mass_mₑ": 7.8, "effective_density_of_valence_states_at_300_K_per_cm3": 5.4e+20, "valence_top_at": "Γ", "distance_to_the_next_valence_band_eV": 0.0}, "structure": {"cell": {"a": 6.022, "c": 16.862}, "sites": [["Ba", "2a", 0, 0, 0], ["Ba", "2b", 0, 0, 0.25], ["Ba", "4f", "1/3", "2/3", 0.1288], ["Sb", "4f", "1/3", "2/3", 0.6633], ["O", "6h", 0.5199, 0.0398, 0.25], ["O", "12k", 0.1712, 0.3424, 0.6104]], "relaxed_in": "r²SCAN", "starting_structure": "a calculated one from the Materials Project"}, "ground_state": {"method": "r²SCAN", "program": "dft", "energy_above_hull_meV_per_atom": 16, "magnetic_order": "none"}, "notes_on_the_results": {"notes": ["Holes, whose edge lies at Γ: 4.12 mₑ in the ab plane and 53 along c, with a harmonic mean of 5.95. Their density-of-states mass, with all bands and valleys, is 7.77 mₑ. At the edge's own wavevector, the next band lies 0.03 eV lower. Among the states within 0.1 eV of the edge, that vertical distance falls to zero.", "The remaining notes are on the crystal's structure and ground state.", "The crystal lies 16 meV per atom above another structure of this formula, one built by analogy with a form of Ba₄Ta₂O₉, in space group P6_3/m."]}, "run_times": {"this_property": ["r²SCAN single point with band energies, 6 runs (30 atoms, 32 k-points): from 10 s (bands at 16 k-points) to 92 s (bands at 320 k-points) on 16 vCPUs (AMD EPYC), summing to 3.3 min.", "BoltzTraP2, band interpolation and Boltzmann transport (30 atoms, 15 bands, 128 irreducible k-points): 14 s on 4 vCPUs (AMD EPYC).", "Together these used 54 vCPU-minutes."]}}